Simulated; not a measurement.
{"formula": "PHF2", "space_group": "P2_12_12_1", "property": "spin–orbit splittings at the band edges", "method": {"name": "r²SCAN with spin–orbit coupling", "program": "dft", "known_error": "In our tests on 11 semiconductors with no atom heavier than tellurium, r²SCAN's split-off energies were typically 5% under the measured ones (in Carrier and Wei, arXiv:cond-mat/0403409), while its gaps are usually too narrow, and its spin splittings have had only one test against measurement (Sakano et al., arXiv:1205.3005)."}, "notes": ["The bands, and so the gap, were made self-consistent with spin–orbit coupling, with no atom moved.", "Coordinates of k are in the reciprocal axes of the conventional cell.", "The remaining notes are on the crystal's structure and ground state.", "In a crystal of molecules, the gap in r²SCAN+rVV10 was typically 35 to 45% narrower than by G₀W₀ in our tests."], "structure": {"cell": {"a": 4.283, "b": 6.121, "c": 7.535}, "sites": [["P", "4a", 0.2134, 0.1007, 0.0725], ["H", "4a", 0.0052, 0.9485, -0.0053], ["F", "4a", 0.0438, 0.0767, 0.6484], ["F", "4a", 0.0328, 0.1343, 0.256]], "relaxed_in": "r²SCAN+rVV10", "starting_structure": "a calculated one from the Materials Project"}, "values": {"r²SCAN_gap_without_the_coupling_eV": 3.4, "r²SCAN_gap_with_the_coupling_eV": 3.4, "valence_top_at": "near k = (0, 0.29, 0)", "conduction_bottom_at": "zone-boundary point k = (0, 0.5, 0.5)", "valence_spin_splitting_meV": 0, "conduction_spin_splitting_meV": 0}, "ground_state": {"method": "r²SCAN+rVV10", "program": "dft", "energy_above_hull_meV_per_atom": 186, "magnetic_order": "none"}, "notes_on_the_results": {"notes": ["Without the coupling, neither edge is a threefold level that lies clear of the other bands, so no split-off energy is given.", "Spins at the valence edge: the band's two branches lie within 1 meV of each other. The edge is a valley away from the k-points at which time reversal makes them meet, so it has no linear coefficient.", "Spins at the conduction edge: the band's two branches lie within 1 meV of each other. At the zone-boundary point k = (0, 0.5, 0.5) the level is fourfold, or nearly, so no one linear coefficient describes it."]}, "run_times": {"this_property": ["r²SCAN single point, 2 runs (16 atoms): 11 s (54 k-points) and 14 s (200 k-points) on 4 vCPUs (Intel Xeon).", "r²SCAN single point with band energies (16 atoms, 54 k-points, bands at 87 k-points): 6 s on 16 vCPUs (Intel Xeon).", "r²SCAN single point with band energies, 2 runs (16 atoms, 54 k-points): 9 s (bands at 7 k-points) and 10 s (bands at 28 k-points) on 4 vCPUs (Intel Xeon).", "r²SCAN+SOC single point with band energies (16 atoms, 54 k-points, with a search for the band edges over many further k-points): 51 s on 16 vCPUs (Intel Xeon).", "Together these used 18 vCPU-minutes."]}}